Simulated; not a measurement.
{"material": "Nb₃Ga₂ on BAs(001)", "family": "metallic compounds on III–V and II–VI semiconductors", "design": {"semiconductor": "BAs", "face": "(001)", "contact": "Nb3Ga2"}, "name": "Nb₃Ga₂ on BAs(001)", "semiconductor": "BAs", "semiconductor_face": "(001)", "contact": "Nb3Ga2", "contact_structure": "relaxed from COD 1523839", "contact_space_group": "P4/mbm", "spin": "none, so any magnetic order is left out", "terminating_element": null, "segregated_element": null, "method": "Periodic cells of alternating semiconductor and contact, each with two interfaces and its own orientation of the contact, which takes the strain. The learned potential PET-MAD chose each cell's endings and arrangement. Our DFT code then relaxed all but the semiconductor's middle in r²SCAN (PAW, 480 eV). A barrier joins r²SCAN's Fermi level to the bulk's HSE06 band edges through the electrostatic potential in that middle, with spin–orbit coupling in the valence edge. It and the interface energy are means of the cell's two interfaces. The interface energy is against the bulk semiconductor and the strained contact, whose strain energy is the learned potential's, at the chemical potentials given, which are in the middle of any range that is left free, and against the pure element for any added atoms. That with no reservoir has each cell at the potentials that favour it least, of those that the two crystals allow. A relaxation has settled once its forces are under 0.12 eV/Å and the next step promises under 0.03 eV, or once they are under 0.35 eV/Å and two steps have gained under 0.03 eV.", "check_against_measurements": {"summary": "This method failed its comparison with measurements on such contacts. Against 47 published barriers of cleanly laid contacts on III–V crystals, nearly all pure metals and two on an antimony-covered face, it was 0.30 eV off (root mean square), and 0.19 eV too low on average. The difference between two contacts on one crystal was 0.22 eV off, which is worse than the 0.17 eV of predicting none, though the difference between two semiconductors under one metal did beat that. These compounds, the ordered alloys and interface energies are unchecked. So these values are this method's, and aren't known to be a real contact's.", "properties": {}}, "notes": ["with one cell, the barrier is that of the arrangement found, and another search could give a different one", "arsenic's chemical potential is against its layers as r²SCAN relaxed them, which lie much further apart than in grey arsenic", "every interface is clean and at 0 K; the search lets the outer 3 to 4 Å of each crystal mix, which for a reactive metal can take up most or all of the contact, as that may be only 11 Å thick", "the search is short and can miss the lowest arrangement, and the barriers have no image lowering or band bending", "the k-mesh is shifted to leave out the zone's centre, so states at a band's very edge aren't sampled; a negative barrier means that the Fermi level lies in the band, and its size is rough", "VASP supplied the band edges' small steps from the k-mesh to the true extrema, and the spin–orbit shift"], "caution": "Some of these results are doubtful; see the notes after them.", "electron_barrier_eV": 1.21, "hole_barrier_eV": 0.55, "hse06_band_gap_eV": 1.76, "interface_energy_J_per_m2": 0.95, "interface_energy_with_no_reservoir_J_per_m2": 1.26, "values_are": "means over the cells", "cells_without_a_result": 0, "barrier_standard_error_eV": 0.16, "barrier_standard_error_is": "from the difference between a cell's two interfaces", "chemical_potentials_against_the_elements_eV": {"B": -0.1, "As": -0.1, "Nb": -0.37, "Ga": -0.56}, "cells": [{"contact_face": "(001)", "contact_strains_percent": [-2.0, -2.0], "area_angstrom2": 45.8, "formula": "As40B34Ga16Nb27", "electron_barrier_eV": 1.21, "hole_barrier_eV": 0.55, "interface_energy_J_per_m2": 0.95, "rough_electron_barriers_at_the_semiconductors_upper_and_lower_faces_from_the_field_in_its_middle_eV": [1.37, 1.05], "k_mesh": [4, 4, 1], "largest_force_eV_per_angstrom": 0.044, "relaxation_settled": true, "thickest_mixed_layer_angstrom": 0.8, "contact_atoms": 43, "contact_atoms_over_3.6_angstrom_from_the_semiconductors": 28, "structure_from_the_learned_potential": {"lattice_angstrom": [[6.769, 0.0, 0.0], [0.0, 6.769, 0.0], [2.907, -1.932, 38.652]], "species": ["Nb", "Nb", "Ga", "Ga", "Ga", "Ga", "Nb", "Nb", "Nb", "Nb", "As", "As", "As", "Nb", "As", "B", "B", "B", "B", "As", "As", "As", "As", "B", "B", "B", "B", "As", "As", "As", "As", "B", "B", "B", "B", "As", "As", "As", "As", "B", "B", "B", "B", "As", "As", "As", "As", "B", "B", "B", "B", "As", "As", "As", "As", "B", "B", "B", "B", "As", "As", "As", "As", "B", "B", "B", "B", "As", "As", "As", "As", "B", "B", "B", "B", "As", "As", "As", "As", "B", "B", "As", "As", "As", "As", "Nb", "Nb", "Ga", "Ga", "Ga", "Ga", "Nb", "Nb", "Nb", "Nb", "Nb", "Nb", "Nb", "Nb", "Ga", "Ga", "Ga", "Ga", "Nb", "Nb", "Nb", "Nb", "Nb", "Nb", "Ga", "Ga", "Ga", "Ga", "Nb", "Nb", "Nb", "Nb"], "cartesian_positions_angstrom": [[6.726, 3.592, -15.353], [3.304, 0.227, -15.331], [2.503, 4.465, -15.36], [0.726, 1.03, -15.305], [4.211, 2.764, -15.302], [5.827, 6.093, -15.288], [2.111, 2.439, -13.692], [1.141, 5.694, -13.54], [4.533, 4.792, -13.455], [5.414, 1.344, -13.444], [3.073, 0.295, -12.3], [6.059, 6.146, -11.794], [1.776, 3.848, -11.521], [0.658, 1.464, -11.492], [5.108, 3.143, -11.441], [0.058, 3.36, -10.219], [3.385, 3.448, -10.222], [2.54, 0.091, -10.168], [0.659, 6.653, -9.94], [3.354, 5.157, -9.07], [3.254, 1.729, -9.05], [0.079, 4.996, -8.925], [0.031, 1.657, -8.882], [4.995, 1.674, -7.851], [5.067, 5.14, -7.851], [1.749, 5.008, -7.722], [1.703, 1.726, -7.687], [5.044, 3.404, -6.647], [5.07, 0.014, -6.605], [1.71, 6.752, -6.563], [1.715, 3.381, -6.507], [3.402, 3.381, -5.363], [3.394, 6.762, -5.374], [-0.021, 3.394, -5.398], [-0.003, 6.776, -5.395], [3.395, 5.075, -4.179], [3.397, 1.687, -4.181], [-0.013, 5.083, -4.195], [-0.008, 1.699, -4.196], [5.077, 1.692, -2.992], [5.077, 5.077, -2.992], [1.692, 1.692, -2.992], [1.692, 5.077, -2.992], [5.077, 3.384, -1.795], [5.077, 6.769, -1.795], [1.692, 3.384, -1.795], [1.692, 6.769, -1.795], [0.0, 6.769, -0.598], [0.0, 3.384, -0.598], [3.384, 6.769, -0.598], [3.384, 3.384, -0.598], [0.0, 1.692, 0.598], [0.0, 5.077, 0.598], [3.384, 1.692, 0.598], [3.384, 5.077, 0.598], [1.692, 5.077, 1.795], [1.692, 1.692, 1.795], [5.077, 5.077, 1.795], [5.077, 1.692, 1.795], [1.692, 6.769, 2.992], [1.692, 3.384, 2.992], [5.077, 6.769, 2.992], [5.077, 3.384, 2.992], [3.384, 3.384, 4.154], [3.384, 6.768, 4.168], [-0.002, 3.382, 4.238], [-0.0, 6.765, 4.191], [3.384, 5.069, 5.339], [3.382, 1.701, 5.337], [-0.003, 5.118, 5.437], [-0.001, 1.644, 5.431], [1.735, 5.112, 6.582], [5.03, 1.65, 6.579], [1.734, 1.664, 6.585], [5.029, 5.103, 6.596], [1.715, 3.395, 7.714], [5.066, 3.365, 7.714], [2.087, 6.768, 7.828], [4.663, 6.768, 7.836], [0.009, 3.359, 8.849], [3.394, 3.352, 8.901], [0.019, 1.623, 9.844], [3.407, 4.986, 10.055], [6.684, 4.817, 10.252], [3.29, 1.886, 10.296], [1.691, 6.648, 10.655], [5.075, 0.066, 10.659], [1.948, 4.105, 12.402], [5.308, 2.582, 12.423], [0.264, 0.874, 12.634], [3.664, 5.824, 12.669], [6.25, 5.05, 12.809], [2.852, 1.625, 12.838], [1.635, 6.18, 14.383], [3.995, 3.807, 14.407], [5.034, 0.518, 14.388], [0.612, 2.888, 14.39], [2.832, 1.657, 16.213], [6.215, 5.043, 16.206], [1.981, 4.188, 16.203], [0.309, 0.805, 16.167], [5.368, 2.509, 16.201], [3.69, 5.896, 16.168], [1.659, 6.237, 17.964], [4.025, 3.869, 17.975], [5.044, 0.468, 17.969], [0.629, 2.83, 17.972], [2.837, 1.661, 19.758], [6.219, 5.039, 19.757], [1.983, 4.193, 19.737], [0.309, 0.8, 19.763], [5.365, 2.507, 19.764], [3.687, 5.903, 19.763], [1.642, 6.206, 21.547], [4.004, 3.864, 21.539], [5.048, 0.462, 21.557], [0.647, 2.85, 21.529]]}, "structure_relaxed_in_r2scan": {"lattice_angstrom": [[6.769, 0.0, 0.0], [0.0, 6.769, 0.0], [2.96, -1.896, 38.699]], "species": ["Nb", "Nb", "Ga", "Ga", "Ga", "Ga", "Nb", "Nb", "Nb", "Nb", "As", "As", "As", "Nb", "As", "B", "B", "B", "B", "As", "As", "As", "As", "B", "B", "B", "B", "As", "As", "As", "As", "B", "B", "B", "B", "As", "As", "As", "As", "B", "B", "B", "B", "As", "As", "As", "As", "B", "B", "B", "B", "As", "As", "As", "As", "B", "B", "B", "B", "As", "As", "As", "As", "B", "B", "B", "B", "As", "As", "As", "As", "B", "B", "B", "B", "As", "As", "As", "As", "B", "B", "As", "As", "As", "As", "Nb", "Nb", "Ga", "Ga", "Ga", "Ga", "Nb", "Nb", "Nb", "Nb", "Nb", "Nb", "Nb", "Nb", "Ga", "Ga", "Ga", "Ga", "Nb", "Nb", "Nb", "Nb", "Nb", "Nb", "Ga", "Ga", "Ga", "Ga", "Nb", "Nb", "Nb", "Nb"], "cartesian_positions_angstrom": [[6.702, 3.561, -15.373], [3.292, 0.208, -15.382], [2.485, 4.431, -15.414], [0.717, 1.0, -15.389], [4.187, 2.732, -15.316], [5.808, 6.074, -15.362], [2.044, 2.392, -13.721], [1.121, 5.684, -13.604], [4.51, 4.813, -13.503], [5.449, 1.329, -13.462], [3.042, 0.272, -12.345], [6.077, 6.09, -11.85], [1.821, 3.813, -11.556], [0.688, 1.421, -11.536], [5.112, 3.125, -11.465], [0.08, 3.368, -10.238], [3.41, 3.441, -10.234], [2.513, 0.087, -10.191], [0.642, 6.679, -9.923], [3.343, 5.151, -9.084], [3.255, 1.727, -9.057], [0.078, 5.004, -8.938], [0.038, 1.669, -8.892], [5.001, 1.679, -7.86], [5.064, 5.141, -7.859], [1.746, 5.013, -7.734], [1.707, 1.734, -7.696], [5.042, 3.404, -6.652], [5.071, 0.015, -6.613], [1.71, 6.757, -6.575], [1.714, 3.386, -6.513], [3.404, 3.384, -5.365], [3.395, 6.763, -5.384], [-0.024, 3.397, -5.403], [-0.001, 6.777, -5.401], [3.396, 5.077, -4.181], [3.397, 1.688, -4.185], [-0.014, 5.084, -4.197], [-0.009, 1.699, -4.199], [5.077, 1.692, -2.992], [5.077, 5.077, -2.992], [1.692, 1.692, -2.992], [1.692, 5.077, -2.992], [5.077, 3.384, -1.795], [5.077, 6.769, -1.795], [1.692, 3.384, -1.795], [1.692, 6.769, -1.795], [0.0, 6.769, -0.598], [0.0, 3.384, -0.598], [3.384, 6.769, -0.598], [3.384, 3.384, -0.598], [0.0, 1.692, 0.598], [0.0, 5.077, 0.598], [3.384, 1.692, 0.598], [3.384, 5.077, 0.598], [1.692, 5.077, 1.795], [1.692, 1.692, 1.795], [5.077, 5.077, 1.795], [5.077, 1.692, 1.795], [1.692, 6.769, 2.992], [1.692, 3.384, 2.992], [5.077, 6.769, 2.992], [5.077, 3.384, 2.992], [3.384, 3.383, 4.158], [3.383, 6.768, 4.175], [-0.003, 3.384, 4.232], [-0.002, 6.768, 4.193], [3.38, 5.064, 5.35], [3.376, 1.7, 5.35], [-0.009, 5.114, 5.431], [-0.006, 1.653, 5.43], [1.724, 5.115, 6.583], [5.028, 1.651, 6.586], [1.723, 1.664, 6.596], [5.029, 5.107, 6.602], [1.695, 3.402, 7.722], [5.049, 3.366, 7.724], [2.056, 6.762, 7.833], [4.678, 6.771, 7.838], [-0.008, 3.375, 8.871], [3.377, 3.353, 8.906], [-0.012, 1.701, 9.972], [3.367, 4.92, 10.163], [6.64, 4.812, 10.298], [3.248, 1.898, 10.316], [1.691, 6.64, 10.632], [5.054, 0.089, 10.655], [1.968, 4.124, 12.399], [5.34, 2.569, 12.422], [0.299, 0.847, 12.635], [3.684, 5.868, 12.673], [6.255, 5.051, 12.818], [2.863, 1.64, 12.841], [1.686, 6.21, 14.388], [4.056, 3.819, 14.399], [5.086, 0.488, 14.396], [0.673, 2.887, 14.384], [2.876, 1.661, 16.208], [6.26, 5.034, 16.211], [2.028, 4.191, 16.201], [0.346, 0.804, 16.182], [5.415, 2.504, 16.196], [3.732, 5.896, 16.185], [1.692, 6.238, 17.968], [4.063, 3.854, 17.968], [5.076, 0.466, 17.98], [0.671, 2.844, 17.976], [2.87, 1.658, 19.778], [6.256, 5.034, 19.777], [2.018, 4.195, 19.746], [0.338, 0.803, 19.75], [5.402, 2.504, 19.753], [3.721, 5.897, 19.763], [1.663, 6.232, 21.546], [4.046, 3.852, 21.532], [5.084, 0.459, 21.548], [0.69, 2.837, 21.527]]}}], "notes_on_the_results": {"notes": ["in cell 1 the two interfaces together are rich in the semiconductor's anions, as the search could choose among a face's endings and add atoms; a real contact with fewer to draw on could have another barrier", "the search could add or remove atoms at the chemical potentials given, as if from a reservoir, and the interface energy includes what that gained; had the two crystals been their only source, with pure elements left over, the same cells would give 1.26 J/m², or less if those elements reacted in turn"]}, "run_times": ["structure search with the learned potential PET-MAD, 2 runs (104 to 117 atoms): 523 to 863 s each on 16 vCPUs (AMD EPYC).", "r²SCAN relaxation in our DFT code (117 atoms): 111 s on 16 vCPUs (AMD EPYC).", "r²SCAN single point in our DFT code (117 atoms): 401 s on 16 vCPUs (AMD EPYC)."]}